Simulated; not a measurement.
{"formula": "Sr7Y6SF30", "space_group": "R-3", "property": "lattice thermal conductivity", "of": {"temperature_K": 600}, "method": {"name": "the phonons' Boltzmann equation with three-phonon, four-phonon and isotope scattering, and wave-like tunnelling between branches, on forces from r²SCAN", "program": "The DFT code, phono3py 4.13 and FourPhonon 1.3, with our own scripts for the force constants", "known_error": "In our tests near 300 K, some in PBEsol, crystals that were too anharmonic for this method or had imaginary modes came out at 0.3 to 4 times the measured value."}, "notes": ["The crystal is taken as perfectly ordered, and any mixing of its elements on one kind of site, as in a solid solution, would usually lower the conductivity, and greatly if their masses differ widely.", "An element's sites are numbered in the order in which the structure lists them.", "Wavevectors q are in the reciprocal axes of the conventional cell. After ≡ comes the shortest equivalent one.", "The remaining notes are on the crystal's structure and ground state.", "The gap of a halide in r²SCAN is typically 25 to 35% too narrow, by our tests."], "caution": "Some of these results are doubtful; see the notes after them.", "values": {"conductivity_W_per_m_K": null}, "structure": {"cell": {"a": 14.441, "c": 9.834}, "sites": [["Sr", "3a", 0, 0, 0], ["Sr", "18f", 0.0116, 0.4353, 0.6718], ["Y", "18f", 0.052, 0.8684, 0.3268], ["S", "3b", 0, 0, 0.5], ["F", "18f", 0.0235, 0.4426, 0.9242], ["F", "18f", 0.0286, 0.4263, 0.4212], ["F", "18f", 0.0393, 0.9002, 0.7514], ["F", "18f", 0.051, 0.8655, 0.0875], ["F", "18f", 0.057, 0.2305, 0.5029]], "relaxed_in": "r²SCAN", "starting_structure": "a guess, made by putting other elements into another crystal's structure, and relaxing or resizing it with learned potentials"}, "ground_state": {"method": "r²SCAN", "program": "dft", "energy_above_hull_meV_per_atom": 0, "magnetic_order": "none"}, "notes_on_the_results": {"notes": ["The conductivity isn't settled, since at 600 K the calculated widths of its phonons are on average 19.4% of their frequencies, counting none as over 100%, and we trust this perturbation theory only up to 8%. Without four-phonon scattering, whose calculated rates are unsure once they are so high, the mean width would be 12.2%. The fitted force constants give no imaginary phonon.", "The solution itself came to 0.86 W/(m K), as a mean over directions. That and the figures below may be far off, and count as no values. In our tests, crystals that were too anharmonic mostly came out at 0.4 to 0.9 times their measured conductivities, but CuI at 4 times. The force constants were fitted to the forces in 48 randomly displaced supercells, with Born charges found by perturbation theory with r²SCAN.", "By direction, the solution came to 0.84 W/(m K) in the plane of a and b, and 0.89 along c.", "The heat capacity is 2.98 MJ/(m³ K). In displacements as large as classical thermal motion's, the cubic forces are 23% of the harmonic ones. The strongest bonds set that figure, which says little of a loosely held atom. Over all the modes, most of which carry little heat, the phonons' widths are on average 19.4% of their frequencies, and would be 12.2% without four-phonon scattering. Four-phonon collisions make 31% of the scattering of those that carry the heat.", "Half of the heat is carried by phonons below 60 cm⁻¹, and nine tenths below 295, in a spectrum that reaches 474 and whose widest gap runs from 422 to 452. Half is carried by free paths of over 0.46 nm, in modes that hold 1.0% of the heat capacity. Half is carried by phonons that are faster than 2.1 km/s, and half by those that live longer than 0.26 ps. These medians follow whichever modes still carry the heat, so more scattering can raise them.", "By frequency, in steps of 50 cm⁻¹ from zero, the shares of the heat are 37, 23, 11, 7, 6, 6 and 5%, with 5% above 350. By branch, counted from the lowest at each wavevector, the first 6 carry 10, 27, 10, 7, 1 and 1%, and the other 126 together 44%.", "These are the 8 modes with the largest shares of the heat on this mesh of 135 wavevectors, each with its number of equivalent wavevectors, its frequency, speed and lifetime, and their joint share: branch 2 at q = (1/3, 0, 1/5), ×6, 36 cm⁻¹, 3.1 km/s, 1.6 ps, 6.4%; branch 2 at q = (0, 0, 1/5), ×2, 20 cm⁻¹, 2.9 km/s, 4.7 ps, 5.6%; branch 1 at q = (0, 0, 1/5), ×2, 20 cm⁻¹, 2.9 km/s, 4.7 ps, 5.6%; branch 4 at q = (1/3, 0, 0), ×6, 50 cm⁻¹, 5.3 km/s, 0.30 ps, 4.5%; branch 1 at q = (1/3, 0, 0), ×6, 25 cm⁻¹, 2.8 km/s, 0.84 ps, 3.5%; branch 2 at q = (0, 1/3, 2/5), ×6, 44 cm⁻¹, 2.5 km/s, 1.0 ps, 2.3%; branch 2 at q = (2/3, 0, 0), ×6, 48 cm⁻¹, 2.4 km/s, 1.1 ps, 2.1%; branch 2 at q = (1/3, 1/3, 0), ×6, 42 cm⁻¹, 2.5 km/s, 0.86 ps, 2.0%. The modes nearest Γ also stand for the longer waves that the mesh misses, so their shares, and those of the lowest frequencies, depend on the mesh. The four-phonon rates are sampled at random, so the lifetime and share of a mode that is scattered mostly that way can be far off.", "It would be 11% higher without four-phonon scattering, the same with one isotope of each element, and the same by relaxation times. Tunnelling between modes gives 87% of it, or 0.75 W/(m K), which is left out of the shares of the heat above. In grains of 100 nm, whose walls scatter every phonon, it is 0.85 W/(m K), or 99% as much. That includes 0.75 W/(m K) of tunnelling, which was calculated again with the walls' scattering added to the modes' widths. Of the heat in those grains, tunnelling aside, half is carried below 61 cm⁻¹ and nine tenths below 297, and the lowest three branches carry 46%. With tunnelling, the conductivity within such a grain is 0.84 W/(m K) along a, 0.84 along b and 0.89 along c. Tunnelling isn't calculated again for the mean values without four-phonon scattering and with one isotope of each element, but is held at 0.75 W/(m K).", "By the fitted force constants, the lowest optical mode at Γ is 29 cm⁻¹, moving the atoms mostly along c, with 75% of its kinetic energy on Sr (74% on Sr1) and 25% on F (18% on F3); and the lowest mode of the waves that double the cell, at q = (0, 1/2, 1) ≡ (1/2, 1/2, 0), is 22 cm⁻¹, moving the atoms mostly along c, with 75% of its kinetic energy on Sr (72% on Sr1) and 25% on F (17% on F3). Under 40 cm⁻¹ the fit can be off by tens of cm⁻¹, and can hide a weak instability. A mode can be low because its atoms are heavy, so these shares needn't show which atom is held most loosely.", "At 600 K its phonons are strongly damped. Heat then also shifts their frequencies, which is left out, and can change the value by a third or more.", "A separate calculation of its harmonic spectrum, by frozen waves, found no imaginary mode at its own wavevectors.", "The remaining notes are on the crystal's structure and ground state.", "The crystal's relaxation began in space group R3 with 44 atoms in the primitive cell, and ended within 0.03 Å of the higher symmetry of space group R-3."]}, "run_times": {"this_property": ["Drawing of randomly displaced supercells: 4 s on 4 vCPUs (AMD EPYC).", "r²SCAN single point, 52 runs: from 12 s (220 atoms, 1 k-point) to 2.4 min (176 atoms, 4 k-points) on 16 vCPUs, summing to 42 min.", "r²SCAN DFPT permittivity and Born charges with their ground state (44 atoms, 3×3×3 k-mesh, further k-points of its own for the field's response): 28 s on 16 vCPUs (Intel Xeon).", "phono3py and FourPhonon, phonon Boltzmann transport with three-phonon scattering and randomly sampled four-phonon processes, after a fit of force constants to given forces (44 atoms, 135 three-phonon q-points): 12 min on 16 vCPUs (AMD EPYC).", "Together these used 15 vCPU-hours."]}}